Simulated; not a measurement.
{"material": "amorphous Hf₀.₅Pr₀.₅O₁.₂₇N₀.₃₂ on GaN", "family": "amorphous insulators on GaN and silicon carbide", "design": {"channel": "GaN", "host": "Hf", "guest": "Pr", "share": 0.5, "nitrogen": 0.2}, "what": "one periodic stack of amorphous Hf₀.₅Pr₀.₅O₁.₂₇N₀.₃₂ and GaN(0001), with two interfaces", "formula": "Ga120Hf20Pr20H18N134O58", "method": "Quenched from the melt with the learned potential PET-MAD, and partly relaxed in r²SCAN (our DFT code) with the channel's inner planes held. The barriers use this stack's line-up, HSE06 edges for the channel, and dielectric-dependent PBE0 edges for the vibrating glass. The channel is two mirrored halves, whose backs are capped with hydrogen and face each other across a gap.", "check_against_measurements": {"summary": "Barriers for holes were compared with 18 photoemission values from three groups, mostly of simple oxides on GaN. A change of insulator within one group's values was 0.63 eV off, against 1.03 eV for predicting no change, but among the metal oxides alone it was hardly better than predicting no change. Barriers for electrons failed the same check (1.6 eV off, no better than no change), and oxynitrides, the interface's own dipole and the other properties are unchecked.", "properties": {"barrier for holes": {"bar": "missed, with an error in a change of 0.63 eV, where 0.5 was allowed and predicting no change gives 1.03", "least_change_taken_as_resolved": "0.65 eV"}}, "failed": {"barrier for electrons": "an error in a change of 1.63 eV, against a bar of 0.50 and 1.60 for predicting no change"}}, "known_limit": "Against 12 measured cases on GaN and SiC, ten of this method's conduction edges were within about 0.8 eV, as often high as low. MgO's was about 3 eV too low, and that of an oxide of Al and Ti 1.5 eV too high. So a change in the barrier for electrons between insulators was no better than predicting none. Where our DFT code holds a lanthanide's 4f shell in the core, it uses pslibrary's PAW files with an added f projector. That projector was set by agreement with VASP, so a repeat in VASP isn't wholly independent.", "caveats": ["The learned potential treated Pr as La. DFT has Pr with its 4f shell in the core, so the edges leave out any 4f levels.", "By our own rule, a cell is partly crystallised if its cations' strongest Bragg peak is over half a perfect crystal's. Glassy ones have 0.15 to 0.4 of it, and some lie between.", "The hybrid's gaps of these glasses can miss those of real films by about 2 eV either way. Silica's is 9.9 eV against a measured 8.9 (Afanas'ev and Stesmans, 2000), and MgO's barriers on GaN are 2.3 eV for holes and 0.1 for electrons, against a measured 1.2 and 2.8 (Supardan and colleagues, 2019)."], "against_photoemission": "This very pair wasn't compared. In the check's HfO₂ on GaN, the barrier for holes is 0.31 eV above the median of 2 series of measurements (whose values span 1.3 eV). Nitrogen moves the valence edge, and this design may miss by another amount.", "quench_ps": 13.8, "partly_crystallised": false, "strongest_bragg_peak_of_the_cations": 0.305, "barriers_ev": {"electrons": 1.512, "holes": -0.391}, "r2scan_gap_at_one_k_point_ev": 0.896, "largest_force_left_ev_angstrom": 0.363, "structure_from_learned_potential": {"lattice_angstrom": [[9.567, 5.524, 0.0], [-9.567, 5.524, 0.0], [0.0, 0.0, 46.711]], "sites_fractional": [["Ga", 0.0015, 0.5027, 0.5999], ["Ga", 0.1632, 0.8466, 0.6027], ["Ga", 0.9999, 0.0011, 0.5908], ["Ga", 0.1612, 0.3227, 0.6056], ["Ga", 0.3306, 0.6643, 0.5935], ["Ga", 0.3448, 0.177, 0.6036], ["Ga", 0.4989, 0.49, 0.6039], ["Ga", 0.6618, 0.8275, 0.6], ["Ga", 0.4951, 0.9996, 0.5998], ["Ga", 0.664, 0.3307, 0.5881], ["Ga", 0.8286, 0.6659, 0.6004], ["Ga", 0.8325, 0.1729, 0.6025], ["N", 0.1664, 0.6754, 0.5885], ["N", 0.3313, 0.0049, 0.5878], ["N", 0.1721, 0.1677, 0.5874], ["N", 0.3296, 0.4939, 0.5899], ["N", 0.4981, 0.8329, 0.5863], ["N", 0.4992, 0.3347, 0.5839], ["N", 0.6596, 0.6604, 0.5877], ["N", 0.8298, 0.0016, 0.5878], ["N", 0.6646, 0.1622, 0.5854], ["N", 0.8346, 0.5012, 0.5864], ["N", 0.9939, 0.8296, 0.5854], ["N", 0.0023, 0.3351, 0.5879], ["Ga", 0.1656, 0.6684, 0.5445], ["Ga", 0.3327, 0.0014, 0.5456], ["Ga", 0.1706, 0.1699, 0.5445], ["Ga", 0.333, 0.4968, 0.5454], ["Ga", 0.5009, 0.8345, 0.5438], ["Ga", 0.4965, 0.3334, 0.5428], ["Ga", 0.665, 0.6647, 0.5454], ["Ga", 0.8308, 0.0004, 0.5441], ["Ga", 0.6667, 0.1632, 0.5432], ["Ga", 0.8363, 0.5029, 0.5434], ["Ga", 0.9997, 0.831, 0.5435], ["Ga", 0.001, 0.3331, 0.5457], ["N", 0.0, 0.5, 0.5314], ["N", 0.1667, 0.8333, 0.5314], ["N", 0.0, 0.0, 0.5314], ["N", 0.1667, 0.3333, 0.5314], ["N", 0.3333, 0.6667, 0.5314], ["N", 0.3333, 0.1667, 0.5314], ["N", 0.5, 0.5, 0.5314], ["N", 0.6667, 0.8333, 0.5314], ["N", 0.5, 0.0, 0.5314], ["N", 0.6667, 0.3333, 0.5314], ["N", 0.8333, 0.6667, 0.5314], ["N", 0.8333, 0.1667, 0.5314], ["Ga", 0.0, 0.5, 0.4895], ["Ga", 0.1667, 0.8333, 0.4895], ["Ga", 0.0, 0.0, 0.4895], ["Ga", 0.1667, 0.3333, 0.4895], ["Ga", 0.3333, 0.6667, 0.4895], ["Ga", 0.3333, 0.1667, 0.4895], ["Ga", 0.5, 0.5, 0.4895], ["Ga", 0.6667, 0.8333, 0.4895], ["Ga", 0.5, 0.0, 0.4895], ["Ga", 0.6667, 0.3333, 0.4895], ["Ga", 0.8333, 0.6667, 0.4895], ["Ga", 0.8333, 0.1667, 0.4895], ["N", 0.1667, 0.6667, 0.4758], ["N", 0.3333, 1.0, 0.4758], ["N", 0.1667, 0.1667, 0.4758], ["N", 0.3333, 0.5, 0.4758], ["N", 0.5, 0.8333, 0.4758], ["N", 0.5, 0.3333, 0.4758], ["N", 0.6667, 0.6667, 0.4758], ["N", 0.8333, 1.0, 0.4758], ["N", 0.6667, 0.1667, 0.4758], ["N", 0.8333, 0.5, 0.4758], ["N", 0.0, 0.8333, 0.4758], ["N", 1.0, 0.3333, 0.4758], ["Ga", 0.1667, 0.6667, 0.4339], ["Ga", 0.3333, 1.0, 0.4339], ["Ga", 0.1667, 0.1667, 0.4339], ["Ga", 0.3333, 0.5, 0.4339], ["Ga", 0.5, 0.8333, 0.4339], ["Ga", 0.5, 0.3333, 0.4339], ["Ga", 0.6667, 0.6667, 0.4339], ["Ga", 0.8333, 1.0, 0.4339], ["Ga", 0.6667, 0.1667, 0.4339], ["Ga", 0.8333, 0.5, 0.4339], ["Ga", 0.0, 0.8333, 0.4339], ["Ga", 1.0, 0.3333, 0.4339], ["N", 0.0, 0.5, 0.4202], ["N", 0.1667, 0.8333, 0.4202], ["N", 0.0, 0.0, 0.4202], ["N", 0.1667, 0.3333, 0.4202], ["N", 0.3333, 0.6667, 0.4202], ["N", 0.3333, 0.1667, 0.4202], ["N", 0.5, 0.5, 0.4202], ["N", 0.6667, 0.8333, 0.4202], ["N", 0.5, 0.0, 0.4202], ["N", 0.6667, 0.3333, 0.4202], ["N", 0.8333, 0.6667, 0.4202], ["N", 0.8333, 0.1667, 0.4202], ["Ga", 0.0, 0.5, 0.3783], ["Ga", 0.1667, 0.8333, 0.3783], ["Ga", 0.0, 0.0, 0.3783], ["Ga", 0.1667, 0.3333, 0.3783], ["Ga", 0.3333, 0.6667, 0.3783], ["Ga", 0.3333, 0.1667, 0.3783], ["Ga", 0.5, 0.5, 0.3783], ["Ga", 0.6667, 0.8333, 0.3783], ["Ga", 0.5, 0.0, 0.3783], ["Ga", 0.6667, 0.3333, 0.3783], ["Ga", 0.8333, 0.6667, 0.3783], ["Ga", 0.8333, 0.1667, 0.3783], ["N", 0.1667, 0.6667, 0.3646], ["N", 0.3333, 1.0, 0.3646], ["N", 0.1667, 0.1667, 0.3646], ["N", 0.3333, 0.5, 0.3646], ["N", 0.5, 0.8333, 0.3646], ["N", 0.5, 0.3333, 0.3646], ["N", 0.6667, 0.6667, 0.3646], ["N", 0.8333, 1.0, 0.3646], ["N", 0.6667, 0.1667, 0.3646], ["N", 0.8333, 0.5, 0.3646], ["N", 0.0, 0.8333, 0.3646], ["N", 1.0, 0.3333, 0.3646], ["H", 0.3333, 1.0, 0.3427], ["H", 0.1667, 0.1667, 0.3427], ["H", 0.3333, 0.5, 0.3427], ["H", 0.5, 0.8333, 0.3427], ["H", 0.6667, 0.6667, 0.3427], ["H", 0.6667, 0.1667, 0.3427], ["H", 0.8333, 0.5, 0.3427], ["H", 0.0, 0.8333, 0.3427], ["H", 1.0, 0.3333, 0.3427], ["Ga", 0.0022, 0.5025, 0.0021], ["Ga", 0.17, 0.8325, 0.9979], ["Ga", 0.0008, 0.9996, 0.9962], ["Ga", 0.176, 0.3305, 0.0013], ["Ga", 0.3325, 0.6637, 0.9998], ["Ga", 0.334, 0.169, 0.0011], ["Ga", 0.5024, 0.5056, 0.001], ["Ga", 0.6728, 0.8408, 0.0003], ["Ga", 0.5053, 0.0056, 0.0105], ["Ga", 0.6669, 0.3349, 0.9987], ["Ga", 0.8397, 0.6697, 0.0021], ["Ga", 0.8444, 0.1744, 0.9981], ["N", 0.1701, 0.6705, 0.0139], ["N", 0.3347, 0.0008, 0.0142], ["N", 0.1653, 0.16, 0.0145], ["N", 0.3383, 0.504, 0.0149], ["N", 0.502, 0.8348, 0.0136], ["N", 0.5018, 0.3362, 0.0131], ["N", 0.6718, 0.6724, 0.0137], ["N", 0.8387, 0.0053, 0.013], ["N", 0.6741, 0.1728, 0.0134], ["N", 0.8318, 0.4987, 0.0143], ["N", 0.0065, 0.8362, 0.013], ["N", 0.0089, 0.3378, 0.0138], ["Ga", 0.1673, 0.6678, 0.0556], ["Ga", 0.3301, 0.9995, 0.0567], ["Ga", 0.1653, 0.1651, 0.0557], ["Ga", 0.3336, 0.5001, 0.0561], ["Ga", 0.5001, 0.8304, 0.0567], ["Ga", 0.5004, 0.3339, 0.0554], ["Ga", 0.6674, 0.6673, 0.0558], ["Ga", 0.8354, 0.0013, 0.0549], ["Ga", 0.6714, 0.171, 0.0565], ["Ga", 0.8332, 0.5, 0.056], ["Ga", 0.0015, 0.835, 0.0551], ["Ga", 0.0016, 0.3339, 0.0555], ["N", 0.0, 0.5, 0.0693], ["N", 0.1667, 0.8333, 0.0693], ["N", 0.0, 0.0, 0.0693], ["N", 0.1667, 0.3333, 0.0693], ["N", 0.3333, 0.6667, 0.0693], ["N", 0.3333, 0.1667, 0.0693], ["N", 0.5, 0.5, 0.0693], ["N", 0.6667, 0.8333, 0.0693], ["N", 0.5, 0.0, 0.0693], ["N", 0.6667, 0.3333, 0.0693], ["N", 0.8333, 0.6667, 0.0693], ["N", 0.8333, 0.1667, 0.0693], ["Ga", 0.0, 0.5, 0.1112], ["Ga", 0.1667, 0.8333, 0.1112], ["Ga", 0.0, 0.0, 0.1112], ["Ga", 0.1667, 0.3333, 0.1112], ["Ga", 0.3333, 0.6667, 0.1112], ["Ga", 0.3333, 0.1667, 0.1112], ["Ga", 0.5, 0.5, 0.1112], ["Ga", 0.6667, 0.8333, 0.1112], ["Ga", 0.5, 0.0, 0.1112], ["Ga", 0.6667, 0.3333, 0.1112], ["Ga", 0.8333, 0.6667, 0.1112], ["Ga", 0.8333, 0.1667, 0.1112], ["N", 0.1667, 0.6667, 0.1249], ["N", 0.3333, 1.0, 0.1249], ["N", 0.1667, 0.1667, 0.1249], ["N", 0.3333, 0.5, 0.1249], ["N", 0.5, 0.8333, 0.1249], ["N", 0.5, 0.3333, 0.1249], ["N", 0.6667, 0.6667, 0.1249], ["N", 0.8333, 1.0, 0.1249], ["N", 0.6667, 0.1667, 0.1249], ["N", 0.8333, 0.5, 0.1249], ["N", 0.0, 0.8333, 0.1249], ["N", 1.0, 0.3333, 0.1249], ["Ga", 0.1667, 0.6667, 0.1668], ["Ga", 0.3333, 1.0, 0.1668], ["Ga", 0.1667, 0.1667, 0.1668], ["Ga", 0.3333, 0.5, 0.1668], ["Ga", 0.5, 0.8333, 0.1668], ["Ga", 0.5, 0.3333, 0.1668], ["Ga", 0.6667, 0.6667, 0.1668], ["Ga", 0.8333, 1.0, 0.1668], ["Ga", 0.6667, 0.1667, 0.1668], ["Ga", 0.8333, 0.5, 0.1668], ["Ga", 0.0, 0.8333, 0.1668], ["Ga", 1.0, 0.3333, 0.1668], ["N", 0.0, 0.5, 0.1805], ["N", 0.1667, 0.8333, 0.1805], ["N", 0.0, 0.0, 0.1805], ["N", 0.1667, 0.3333, 0.1805], ["N", 0.3333, 0.6667, 0.1805], ["N", 0.3333, 0.1667, 0.1805], ["N", 0.5, 0.5, 0.1805], ["N", 0.6667, 0.8333, 0.1805], ["N", 0.5, 0.0, 0.1805], ["N", 0.6667, 0.3333, 0.1805], ["N", 0.8333, 0.6667, 0.1805], ["N", 0.8333, 0.1667, 0.1805], ["Ga", 0.0, 0.5, 0.2224], ["Ga", 0.1667, 0.8333, 0.2224], ["Ga", 0.0, 0.0, 0.2224], ["Ga", 0.1667, 0.3333, 0.2224], ["Ga", 0.3333, 0.6667, 0.2224], ["Ga", 0.3333, 0.1667, 0.2224], ["Ga", 0.5, 0.5, 0.2224], ["Ga", 0.6667, 0.8333, 0.2224], ["Ga", 0.5, 0.0, 0.2224], ["Ga", 0.6667, 0.3333, 0.2224], ["Ga", 0.8333, 0.6667, 0.2224], ["Ga", 0.8333, 0.1667, 0.2224], ["N", 0.1667, 0.6667, 0.2361], ["N", 0.3333, 1.0, 0.2361], ["N", 0.1667, 0.1667, 0.2361], ["N", 0.3333, 0.5, 0.2361], ["N", 0.5, 0.8333, 0.2361], ["N", 0.5, 0.3333, 0.2361], ["N", 0.6667, 0.6667, 0.2361], ["N", 0.8333, 1.0, 0.2361], ["N", 0.6667, 0.1667, 0.2361], ["N", 0.8333, 0.5, 0.2361], ["N", 0.0, 0.8333, 0.2361], ["N", 1.0, 0.3333, 0.2361], ["H", 0.3333, 1.0, 0.2579], ["H", 0.1667, 0.1667, 0.2579], ["H", 0.3333, 0.5, 0.2579], ["H", 0.5, 0.8333, 0.2579], ["H", 0.6667, 0.6667, 0.2579], ["H", 0.6667, 0.1667, 0.2579], ["H", 0.8333, 0.5, 0.2579], ["H", 0.0, 0.8333, 0.2579], ["H", 1.0, 0.3333, 0.2579], ["O", 0.8397, 0.0326, 0.7524], ["Hf", 0.1788, 0.0127, 0.94], ["Pr", 0.8039, 0.508, 0.7899], ["O", 0.6532, 0.4305, 0.7495], ["Pr", 0.443, 0.889, 0.9423], ["O", 0.0373, 0.2653, 0.9066], ["O", 0.5255, 0.5311, 0.9611], ["Hf", 0.6738, 0.991, 0.7256], ["O", 0.4966, 0.585, 0.7022], ["O", 0.5347, 0.9639, 0.6917], ["O", 0.9886, 0.594, 0.8359], ["O", 0.8299, 0.6553, 0.6395], ["Hf", 0.8648, 0.147, 0.8342], ["Pr", 0.0154, 0.023, 0.6622], ["Pr", 0.1714, 0.3057, 0.8698], ["N", 0.0235, 0.2283, 0.8032], ["O", 0.7899, 0.7551, 0.7519], ["Hf", 0.073, 0.4444, 0.7271], ["O", 0.1252, 0.788, 0.7738], ["N", 0.1241, 0.2699, 0.6451], ["O", 0.6516, 0.8229, 0.6396], ["O", 0.0779, 0.2973, 0.748], ["Hf", 0.1995, 0.2681, 0.7772], ["Pr", 0.8625, 0.062, 0.9254], ["O", 0.3607, 0.7557, 0.899], ["O", 0.909, 0.8675, 0.81], ["O", 0.6113, 0.7138, 0.7986], ["Hf", 0.5821, 0.1152, 0.8119], ["N", 0.8149, 0.1885, 0.6427], ["O", 0.1314, 0.8837, 0.64], ["O", 0.1898, 0.0821, 0.7724], ["Hf", 0.4296, 0.6352, 0.8218], ["N", 0.4753, 0.5276, 0.8538], ["O", 0.6319, 0.9968, 0.9101], ["N", 0.6842, 0.1658, 0.7432], ["Pr", 0.3278, 0.3464, 0.6837], ["O", 0.3305, 0.4578, 0.9071], ["O", 0.9942, 0.5169, 0.9629], ["O", 0.6434, 0.735, 0.9029], ["O", 0.5117, 0.8203, 0.7427], ["Hf", 0.4735, 0.3675, 0.8318], ["O", 0.523, 0.2567, 0.8009], ["N", 0.5444, 0.8023, 0.8524], ["O", 0.5659, 0.2582, 0.6973], ["N", 0.3609, 0.4353, 0.7989], ["O", 0.3414, 0.1552, 0.9614], ["Hf", 0.8328, 0.5001, 0.9401], ["Hf", 0.5264, 0.9537, 0.8741], ["O", 0.9635, 0.8197, 0.6894], ["Hf", 0.6707, 0.9961, 0.659], ["O", 0.9355, 0.5171, 0.9026], ["Hf", 0.7593, 0.3687, 0.7224], ["Pr", 0.348, 0.0117, 0.6755], ["O", 0.4314, 0.9926, 0.7834], ["O", 0.2054, 0.8603, 0.958], ["O", 0.8795, 0.0143, 0.8609], ["Pr", 0.4463, 0.1761, 0.7502], ["Pr", 0.1347, 0.6859, 0.8759], ["O", 0.3482, 0.3327, 0.7414], ["Hf", 0.8583, 0.2206, 0.771], ["Hf", 0.782, 0.878, 0.7819], ["N", 0.0047, 0.9891, 0.9558], ["Pr", 0.3677, 0.7089, 0.6966], ["N", 0.4888, 0.4127, 0.6419], ["Hf", 0.4468, 0.6376, 0.8856], ["Hf", 0.9977, 0.6796, 0.6667], ["O", 0.2217, 0.3326, 0.9639], ["Hf", 0.0043, 0.3494, 0.6609], ["Pr", 0.7498, 0.7734, 0.8531], ["O", 0.3319, 0.6699, 0.9607], ["O", 0.0023, 0.5123, 0.6403], ["Pr", 0.151, 0.9377, 0.8136], ["N", 0.8329, 0.5244, 0.69], ["O", 0.1893, 0.094, 0.6935], ["O", 0.9094, 0.3207, 0.6992], ["O", 0.3919, 0.0033, 0.9028], ["N", 0.7937, 0.2946, 0.8066], ["N", 0.78, 0.9567, 0.6902], ["Pr", 0.143, 0.4444, 0.9394], ["O", 0.5101, 0.2793, 0.8695], ["O", 0.6927, 0.4993, 0.8323], ["Pr", 0.6755, 0.3628, 0.6552], ["O", 0.866, 0.2005, 0.9599], ["O", 0.6662, 0.8428, 0.9603], ["O", 0.4164, 0.0055, 0.8426], ["O", 0.7179, 0.0267, 0.8013], ["Pr", 0.7804, 0.3873, 0.8629], ["Pr", 0.0673, 0.8958, 0.7356], ["N", 0.4139, 0.2518, 0.6417], ["O", 0.184, 0.4655, 0.6887], ["O", 0.6882, 0.5255, 0.9165], ["O", 0.4949, 0.9941, 0.6389], ["O", 0.3021, 0.9406, 0.7296], ["N", 0.9218, 0.4329, 0.7543], ["O", 0.8393, 0.6659, 0.9612], ["O", 0.6675, 0.3405, 0.9587], ["O", 0.9705, 0.3336, 0.8539], ["O", 0.2487, 0.5642, 0.8526], ["Hf", 0.3278, 0.0856, 0.8722], ["O", 0.2732, 0.1811, 0.8391], ["Pr", 0.0866, 0.4826, 0.8126], ["Pr", 0.5233, 0.558, 0.7534], ["Pr", 0.7157, 0.7089, 0.6811], ["O", 0.2362, 0.6307, 0.7375], ["O", 0.1919, 0.7497, 0.6817], ["O", 0.2368, 0.142, 0.9042], ["Pr", 0.4533, 0.3441, 0.9281], ["Hf", 0.3161, 0.8089, 0.7634], ["Hf", 0.684, 0.6859, 0.9418], ["O", 0.1445, 0.8947, 0.8636], ["O", 0.308, 0.689, 0.7974], ["O", 0.6782, 0.1303, 0.8534]]}, "structure_after_r2scan": {"lattice_angstrom": [[9.567, 5.524, 0.0], [-9.567, 5.524, 0.0], [0.0, 0.0, 46.711]], "sites_fractional": [["Ga", 0.002, 0.502, 0.6001], ["Ga", 0.1611, 0.8395, 0.6021], ["Ga", 0.9928, 0.9933, 0.6067], ["Ga", 0.1559, 0.3183, 0.6069], ["Ga", 0.3313, 0.6644, 0.5943], ["Ga", 0.3359, 0.1767, 0.6034], ["Ga", 0.4976, 0.49, 0.6038], ["Ga", 0.6602, 0.8301, 0.5989], ["Ga", 0.4912, 0.0031, 0.5996], ["Ga", 0.6647, 0.3331, 0.5876], ["Ga", 0.8306, 0.6671, 0.6002], ["Ga", 0.8303, 0.1687, 0.6031], ["N", 0.1668, 0.6706, 0.5875], ["N", 0.3274, 0.0052, 0.5876], ["N", 0.1672, 0.1674, 0.5881], ["N", 0.3295, 0.4949, 0.5901], ["N", 0.4936, 0.8353, 0.5863], ["N", 0.498, 0.3344, 0.5842], ["N", 0.6586, 0.6608, 0.5877], ["N", 0.8243, 0.0008, 0.5874], ["N", 0.6635, 0.164, 0.5855], ["N", 0.8357, 0.5008, 0.5858], ["N", 0.9948, 0.8294, 0.5863], ["N", 0.9993, 0.3331, 0.5883], ["Ga", 0.1652, 0.6682, 0.5448], ["Ga", 0.3315, 0.0014, 0.5458], ["Ga", 0.1657, 0.1658, 0.547], ["Ga", 0.3318, 0.4954, 0.5461], ["Ga", 0.5012, 0.835, 0.5442], ["Ga", 0.4956, 0.3328, 0.5433], ["Ga", 0.6653, 0.6653, 0.5457], ["Ga", 0.8345, 0.0008, 0.5462], ["Ga", 0.6675, 0.1631, 0.5437], ["Ga", 0.837, 0.5039, 0.5437], ["Ga", 0.9998, 0.835, 0.5456], ["Ga", 0.0006, 0.3321, 0.5463], ["N", 0.0, 0.5, 0.5314], ["N", 0.1667, 0.8333, 0.5314], ["N", 0.0, 0.0, 0.5314], ["N", 0.1667, 0.3333, 0.5314], ["N", 0.3333, 0.6667, 0.5314], ["N", 0.3333, 0.1667, 0.5314], ["N", 0.5, 0.5, 0.5314], ["N", 0.6667, 0.8333, 0.5314], ["N", 0.5, 0.0, 0.5314], ["N", 0.6667, 0.3333, 0.5314], ["N", 0.8333, 0.6667, 0.5314], ["N", 0.8333, 0.1667, 0.5314], ["Ga", 0.0, 0.5, 0.4895], ["Ga", 0.1667, 0.8333, 0.4895], ["Ga", 0.0, 0.0, 0.4895], ["Ga", 0.1667, 0.3333, 0.4895], ["Ga", 0.3333, 0.6667, 0.4895], ["Ga", 0.3333, 0.1667, 0.4895], ["Ga", 0.5, 0.5, 0.4895], ["Ga", 0.6667, 0.8333, 0.4895], ["Ga", 0.5, 0.0, 0.4895], ["Ga", 0.6667, 0.3333, 0.4895], ["Ga", 0.8333, 0.6667, 0.4895], ["Ga", 0.8333, 0.1667, 0.4895], ["N", 0.1667, 0.6667, 0.4758], ["N", 0.3333, 1.0, 0.4758], ["N", 0.1667, 0.1667, 0.4758], ["N", 0.3333, 0.5, 0.4758], ["N", 0.5, 0.8333, 0.4758], ["N", 0.5, 0.3333, 0.4758], ["N", 0.6667, 0.6667, 0.4758], ["N", 0.8333, 1.0, 0.4758], ["N", 0.6667, 0.1667, 0.4758], ["N", 0.8333, 0.5, 0.4758], ["N", 0.0, 0.8333, 0.4758], ["N", 1.0, 0.3333, 0.4758], ["Ga", 0.1667, 0.6667, 0.4339], ["Ga", 0.3333, 1.0, 0.4339], ["Ga", 0.1667, 0.1667, 0.4339], ["Ga", 0.3333, 0.5, 0.4339], ["Ga", 0.5, 0.8333, 0.4339], ["Ga", 0.5, 0.3333, 0.4339], ["Ga", 0.6667, 0.6667, 0.4339], ["Ga", 0.8333, 1.0, 0.4339], ["Ga", 0.6667, 0.1667, 0.4339], ["Ga", 0.8333, 0.5, 0.4339], ["Ga", 0.0, 0.8333, 0.4339], ["Ga", 1.0, 0.3333, 0.4339], ["N", 0.0, 0.5, 0.4202], ["N", 0.1667, 0.8333, 0.4202], ["N", 0.0, 0.0, 0.4202], ["N", 0.1667, 0.3333, 0.4202], ["N", 0.3333, 0.6667, 0.4202], ["N", 0.3333, 0.1667, 0.4202], ["N", 0.5, 0.5, 0.4202], ["N", 0.6667, 0.8333, 0.4202], ["N", 0.5, 0.0, 0.4202], ["N", 0.6667, 0.3333, 0.4202], ["N", 0.8333, 0.6667, 0.4202], ["N", 0.8333, 0.1667, 0.4202], ["Ga", 0.0, 0.5, 0.3783], ["Ga", 0.1667, 0.8333, 0.3783], ["Ga", 0.0, 0.0, 0.3783], ["Ga", 0.1667, 0.3333, 0.3783], ["Ga", 0.3333, 0.6667, 0.3783], ["Ga", 0.3333, 0.1667, 0.3783], ["Ga", 0.5, 0.5, 0.3783], ["Ga", 0.6667, 0.8333, 0.3783], ["Ga", 0.5, 0.0, 0.3783], ["Ga", 0.6667, 0.3333, 0.3783], ["Ga", 0.8333, 0.6667, 0.3783], ["Ga", 0.8333, 0.1667, 0.3783], ["N", 0.1667, 0.6667, 0.3646], ["N", 0.3333, 1.0, 0.3646], ["N", 0.1667, 0.1667, 0.3646], ["N", 0.3333, 0.5, 0.3646], ["N", 0.5, 0.8333, 0.3646], ["N", 0.5, 0.3333, 0.3646], ["N", 0.6667, 0.6667, 0.3646], ["N", 0.8333, 1.0, 0.3646], ["N", 0.6667, 0.1667, 0.3646], ["N", 0.8333, 0.5, 0.3646], ["N", 0.0, 0.8333, 0.3646], ["N", 1.0, 0.3333, 0.3646], ["H", 0.3333, 1.0, 0.3427], ["H", 0.1667, 0.1667, 0.3427], ["H", 0.3333, 0.5, 0.3427], ["H", 0.5, 0.8333, 0.3427], ["H", 0.6667, 0.6667, 0.3427], ["H", 0.6667, 0.1667, 0.3427], ["H", 0.8333, 0.5, 0.3427], ["H", 0.0, 0.8333, 0.3427], ["H", 1.0, 0.3333, 0.3427], ["Ga", 0.0006, 0.503, 0.001], ["Ga", 0.1695, 0.8325, 0.9994], ["Ga", 0.0004, 0.9961, 0.9936], ["Ga", 0.1794, 0.3292, 0.0011], ["Ga", 0.3284, 0.6594, 0.9987], ["Ga", 0.3337, 0.1671, 0.0006], ["Ga", 0.5024, 0.5061, 0.0015], ["Ga", 0.672, 0.8409, 0.9999], ["Ga", 0.5047, 0.0046, 0.0093], ["Ga", 0.6673, 0.3355, 0.9976], ["Ga", 0.8393, 0.6688, 0.0012], ["Ga", 0.8476, 0.1741, 0.9974], ["N", 0.1686, 0.6684, 0.0141], ["N", 0.3363, 0.0017, 0.0149], ["N", 0.1642, 0.1565, 0.014], ["N", 0.3384, 0.5038, 0.0152], ["N", 0.4994, 0.8327, 0.013], ["N", 0.502, 0.3357, 0.0129], ["N", 0.6727, 0.6733, 0.0139], ["N", 0.8399, 0.0046, 0.0125], ["N", 0.6749, 0.1722, 0.0125], ["N", 0.831, 0.4982, 0.0141], ["N", 0.0046, 0.8351, 0.013], ["N", 0.0115, 0.3396, 0.0133], ["Ga", 0.1668, 0.667, 0.0554], ["Ga", 0.3307, 1.0, 0.0566], ["Ga", 0.1648, 0.1642, 0.0551], ["Ga", 0.3334, 0.5002, 0.056], ["Ga", 0.4996, 0.8301, 0.056], ["Ga", 0.5004, 0.3338, 0.0551], ["Ga", 0.6679, 0.6677, 0.0555], ["Ga", 0.8362, 0.0014, 0.0543], ["Ga", 0.6716, 0.171, 0.0557], ["Ga", 0.833, 0.5, 0.0555], ["Ga", 0.0009, 0.8351, 0.0547], ["Ga", 0.0022, 0.3344, 0.0549], ["N", 0.0, 0.5, 0.0693], ["N", 0.1667, 0.8333, 0.0693], ["N", 0.0, 0.0, 0.0693], ["N", 0.1667, 0.3333, 0.0693], ["N", 0.3333, 0.6667, 0.0693], ["N", 0.3333, 0.1667, 0.0693], ["N", 0.5, 0.5, 0.0693], ["N", 0.6667, 0.8333, 0.0693], ["N", 0.5, 0.0, 0.0693], ["N", 0.6667, 0.3333, 0.0693], ["N", 0.8333, 0.6667, 0.0693], ["N", 0.8333, 0.1667, 0.0693], ["Ga", 0.0, 0.5, 0.1112], ["Ga", 0.1667, 0.8333, 0.1112], ["Ga", 0.0, 0.0, 0.1112], ["Ga", 0.1667, 0.3333, 0.1112], ["Ga", 0.3333, 0.6667, 0.1112], ["Ga", 0.3333, 0.1667, 0.1112], ["Ga", 0.5, 0.5, 0.1112], ["Ga", 0.6667, 0.8333, 0.1112], ["Ga", 0.5, 0.0, 0.1112], ["Ga", 0.6667, 0.3333, 0.1112], ["Ga", 0.8333, 0.6667, 0.1112], ["Ga", 0.8333, 0.1667, 0.1112], ["N", 0.1667, 0.6667, 0.1249], ["N", 0.3333, 1.0, 0.1249], ["N", 0.1667, 0.1667, 0.1249], ["N", 0.3333, 0.5, 0.1249], ["N", 0.5, 0.8333, 0.1249], ["N", 0.5, 0.3333, 0.1249], ["N", 0.6667, 0.6667, 0.1249], ["N", 0.8333, 1.0, 0.1249], ["N", 0.6667, 0.1667, 0.1249], ["N", 0.8333, 0.5, 0.1249], ["N", 0.0, 0.8333, 0.1249], ["N", 1.0, 0.3333, 0.1249], ["Ga", 0.1667, 0.6667, 0.1668], ["Ga", 0.3333, 1.0, 0.1668], ["Ga", 0.1667, 0.1667, 0.1668], ["Ga", 0.3333, 0.5, 0.1668], ["Ga", 0.5, 0.8333, 0.1668], ["Ga", 0.5, 0.3333, 0.1668], ["Ga", 0.6667, 0.6667, 0.1668], ["Ga", 0.8333, 1.0, 0.1668], ["Ga", 0.6667, 0.1667, 0.1668], ["Ga", 0.8333, 0.5, 0.1668], ["Ga", 0.0, 0.8333, 0.1668], ["Ga", 1.0, 0.3333, 0.1668], ["N", 0.0, 0.5, 0.1805], ["N", 0.1667, 0.8333, 0.1805], ["N", 0.0, 0.0, 0.1805], ["N", 0.1667, 0.3333, 0.1805], ["N", 0.3333, 0.6667, 0.1805], ["N", 0.3333, 0.1667, 0.1805], ["N", 0.5, 0.5, 0.1805], ["N", 0.6667, 0.8333, 0.1805], ["N", 0.5, 0.0, 0.1805], ["N", 0.6667, 0.3333, 0.1805], ["N", 0.8333, 0.6667, 0.1805], ["N", 0.8333, 0.1667, 0.1805], ["Ga", 0.0, 0.5, 0.2224], ["Ga", 0.1667, 0.8333, 0.2224], ["Ga", 0.0, 0.0, 0.2224], ["Ga", 0.1667, 0.3333, 0.2224], ["Ga", 0.3333, 0.6667, 0.2224], ["Ga", 0.3333, 0.1667, 0.2224], ["Ga", 0.5, 0.5, 0.2224], ["Ga", 0.6667, 0.8333, 0.2224], ["Ga", 0.5, 0.0, 0.2224], ["Ga", 0.6667, 0.3333, 0.2224], ["Ga", 0.8333, 0.6667, 0.2224], ["Ga", 0.8333, 0.1667, 0.2224], ["N", 0.1667, 0.6667, 0.2361], ["N", 0.3333, 1.0, 0.2361], ["N", 0.1667, 0.1667, 0.2361], ["N", 0.3333, 0.5, 0.2361], ["N", 0.5, 0.8333, 0.2361], ["N", 0.5, 0.3333, 0.2361], ["N", 0.6667, 0.6667, 0.2361], ["N", 0.8333, 1.0, 0.2361], ["N", 0.6667, 0.1667, 0.2361], ["N", 0.8333, 0.5, 0.2361], ["N", 0.0, 0.8333, 0.2361], ["N", 1.0, 0.3333, 0.2361], ["H", 0.3333, 1.0, 0.2579], ["H", 0.1667, 0.1667, 0.2579], ["H", 0.3333, 0.5, 0.2579], ["H", 0.5, 0.8333, 0.2579], ["H", 0.6667, 0.6667, 0.2579], ["H", 0.6667, 0.1667, 0.2579], ["H", 0.8333, 0.5, 0.2579], ["H", 0.0, 0.8333, 0.2579], ["H", 1.0, 0.3333, 0.2579], ["O", 0.8253, 0.0165, 0.7512], ["Hf", 0.1868, 0.0067, 0.938], ["Pr", 0.8347, 0.543, 0.7887], ["O", 0.6446, 0.4274, 0.7506], ["Pr", 0.4144, 0.8641, 0.939], ["O", 0.0196, 0.2481, 0.9071], ["O", 0.5245, 0.5362, 0.9622], ["Hf", 0.6631, 0.9789, 0.7247], ["O", 0.4855, 0.581, 0.7003], ["O", 0.5131, 0.9466, 0.6912], ["O", 0.9831, 0.5605, 0.8339], ["O", 0.8168, 0.6382, 0.6387], ["Hf", 0.8601, 0.0884, 0.8354], ["Pr", 0.9938, 0.0406, 0.6707], ["Pr", 0.1631, 0.2791, 0.8713], ["N", 0.0319, 0.1681, 0.8071], ["O", 0.8414, 0.7596, 0.7604], ["Hf", 0.0629, 0.4381, 0.7302], ["O", 0.1016, 0.7759, 0.7809], ["N", 0.1233, 0.2862, 0.6472], ["O", 0.6211, 0.8132, 0.6381], ["O", 0.0592, 0.3023, 0.7576], ["Hf", 0.1965, 0.251, 0.7759], ["Pr", 0.8484, 0.0447, 0.924], ["O", 0.362, 0.7564, 0.8938], ["O", 0.8558, 0.8684, 0.8178], ["O", 0.5862, 0.6841, 0.7922], ["Hf", 0.5808, 0.0999, 0.8139], ["N", 0.8108, 0.1852, 0.6438], ["O", 0.1508, 0.8435, 0.641], ["O", 0.1949, 0.0688, 0.7694], ["Hf", 0.424, 0.6098, 0.8201], ["N", 0.4748, 0.5083, 0.8549], ["O", 0.6154, 0.997, 0.9109], ["N", 0.6722, 0.1553, 0.7433], ["Pr", 0.3203, 0.3449, 0.683], ["O", 0.3115, 0.4451, 0.9088], ["O", 0.9828, 0.5108, 0.962], ["O", 0.613, 0.7241, 0.9043], ["O", 0.5279, 0.7998, 0.7426], ["Hf", 0.4782, 0.3504, 0.832], ["O", 0.5083, 0.2279, 0.8015], ["N", 0.5516, 0.7787, 0.8491], ["O", 0.5474, 0.2421, 0.6986], ["N", 0.354, 0.4111, 0.7992], ["O", 0.343, 0.1497, 0.9613], ["Hf", 0.8283, 0.5005, 0.9374], ["Hf", 0.5418, 0.9278, 0.8719], ["O", 0.9338, 0.8077, 0.6873], ["Hf", 0.6538, 0.9897, 0.6582], ["O", 0.9355, 0.5175, 0.9], ["Hf", 0.7444, 0.363, 0.7233], ["Pr", 0.3296, 0.9997, 0.6754], ["O", 0.4353, 0.9686, 0.7862], ["O", 0.2086, 0.8606, 0.961], ["O", 0.871, 0.9868, 0.87], ["Pr", 0.4386, 0.1507, 0.7524], ["Pr", 0.1335, 0.6819, 0.8713], ["O", 0.3243, 0.3233, 0.7386], ["Hf", 0.8355, 0.2027, 0.7708], ["Hf", 0.7577, 0.8594, 0.7813], ["N", 0.0018, 0.9773, 0.9531], ["Pr", 0.3518, 0.7084, 0.7041], ["N", 0.4866, 0.4118, 0.642], ["Hf", 0.4183, 0.6084, 0.8842], ["Hf", 0.9836, 0.6717, 0.6676], ["O", 0.2328, 0.3298, 0.9643], ["Hf", 0.9972, 0.3564, 0.663], ["Pr", 0.7263, 0.7183, 0.8583], ["O", 0.3134, 0.6486, 0.96], ["O", 0.0064, 0.5168, 0.6402], ["Pr", 0.0979, 0.958, 0.8144], ["N", 0.8216, 0.5, 0.6889], ["O", 0.1875, 0.0783, 0.697], ["O", 0.9073, 0.2964, 0.7023], ["O", 0.3064, 0.9565, 0.9087], ["N", 0.7927, 0.284, 0.8062], ["N", 0.7587, 0.9447, 0.6887], ["Pr", 0.1146, 0.4133, 0.9407], ["O", 0.5194, 0.2512, 0.8663], ["O", 0.695, 0.4926, 0.8311], ["Pr", 0.6511, 0.3347, 0.6557], ["O", 0.8844, 0.2044, 0.9598], ["O", 0.665, 0.8446, 0.9603], ["O", 0.4226, 0.9801, 0.8475], ["O", 0.7135, 0.0154, 0.8], ["Pr", 0.79, 0.3638, 0.8586], ["Pr", 0.0684, 0.8704, 0.7331], ["N", 0.4003, 0.2489, 0.6421], ["O", 0.1742, 0.4728, 0.6917], ["O", 0.6838, 0.5321, 0.9152], ["O", 0.4985, 0.0232, 0.6386], ["O", 0.3024, 0.9113, 0.735], ["N", 0.9089, 0.4373, 0.7533], ["O", 0.8332, 0.6601, 0.9609], ["O", 0.666, 0.3439, 0.9578], ["O", 0.9651, 0.2874, 0.852], ["O", 0.2419, 0.5348, 0.8547], ["Hf", 0.3248, 0.0661, 0.8719], ["O", 0.2708, 0.1662, 0.8414], ["Pr", 0.0771, 0.4336, 0.8132], ["Pr", 0.5083, 0.5367, 0.7506], ["Pr", 0.6927, 0.6978, 0.674], ["O", 0.2299, 0.616, 0.745], ["O", 0.1531, 0.7442, 0.6929], ["O", 0.2484, 0.1529, 0.9033], ["Pr", 0.4369, 0.3456, 0.9308], ["Hf", 0.2836, 0.7884, 0.7717], ["Hf", 0.6786, 0.6854, 0.9417], ["O", 0.1401, 0.8862, 0.8583], ["O", 0.2877, 0.6596, 0.8024], ["O", 0.6888, 0.107, 0.8524]]}, "definitions": "The barrier for holes is the channel's valence edge less the insulator's, and that for electrons is the insulator's conduction edge less the channel's. By our own rule, the glass's valence edge passes over one filled level for every 20 anions, which in oxides usually puts it 0.2 to 0.7 eV under the highest, and with nitrogen can put it further. Its conduction edge passes over up to as many empty levels that are spread over fewer than ten atoms.", "run_times": ["r²SCAN and HSE06 on the channel's crystal in our DFT code (4 atoms): 11 s on 16 vCPUs (Intel Xeon).", "melt, quench and vibrations of the glass with PET-MAD, 6 runs (98 atoms): 1,657 to 2,570 s each on 4 vCPUs (AMD EPYC).", "r²SCAN relaxation of the glass in our DFT code, 6 runs (98 atoms): 226 to 1,152 s each on 16 vCPUs (Intel Xeon).", "levels of the glass in our DFT code, once with HSE06 and twice with dielectric-dependent PBE0, 6 runs (98 atoms): 618 to 1,307 s each on 16 vCPUs (Intel Xeon).", "melt and quench of the insulator on the channel with PET-MAD, 10 runs (280 atoms): 1,092 to 2,115 s each on 16 vCPUs (AMD EPYC).", "r²SCAN relaxation of the stack in our DFT code, 10 runs (370 atoms): 598 to 1,715 s each on 16 vCPUs (Intel Xeon)."]}